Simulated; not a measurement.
{"formula": "C16H12Cl4N2O2", "space_group": "C2/c", "property": "Bader charges", "method": {"name": "r²SCAN+rVV10, with Bader's analysis of the density", "program": "our DFT code", "known_error": "In our tests on over 100 crystals, our DFT code's and VASP's mean charges of an element differed by 0.01 e in the median, and by about 0.3 e at most, in perchlorates, where our DFT code's match a calculation with all the electrons."}, "notes": ["Sites are numbered by element in the order of the structure's list, and are given only where an element's atoms differ by 0.05 e or more.", "A Bader charge is not an oxidation state: in a salt it's usually smaller, and in an alloy it also counts how the atoms share the space.", "Our own script averages the atoms' charges, and gives any maximum of the density on a bond between two like atoms of a non-metal or metalloid to those atoms."], "caution": "The crystal's structure or ground state is in some doubt; see the notes after the results.", "values": {"mean_charges_e": {"C": 0.26, "H": 0.16, "O": -1.22, "N": -1.32, "Cl": -0.26}, "charges_of_unlike_sites_e": {"C1": 0.06, "C2": 0.02, "C3": 0.05, "C4": 0.0, "C5": 0.05, "C6": 0.62, "C7": 0.93, "C8": 0.36, "H1": 0.06, "H2": 0.1, "H3": 0.12, "H4": 0.05, "H5": 0.52, "H6": 0.11}, "mean_basin_volumes_Å3": {"C": 9.2, "H": 5.6, "O": 16.0, "N": 12.3, "Cl": 29.3}}, "structure": {"cell": {"a": 19.154, "b": 10.092, "c": 8.829, "beta": 114.04}, "sites": [["C", "8f", 0.063, 0.2423, 0.1459], ["C", "8f", 0.0753, 0.3751, 0.1745], ["C", "8f", 0.0943, 0.15, 0.2757], ["C", "8f", 0.1219, 0.421, 0.3349], ["C", "8f", 0.1393, 0.1935, 0.4325], ["C", "8f", 0.1388, 0.4424, 0.8546], ["C", "8f", 0.1577, 0.3309, 0.4728], ["C", "8f", 0.2122, 0.7451, 0.5107], ["H", "8f", 0.0523, 0.4458, 0.0738], ["H", "8f", 0.0832, 0.0453, 0.251], ["H", "8f", 0.1122, 0.3756, 0.7504], ["H", "8f", 0.1683, 0.1953, 0.9163], ["H", "8f", 0.2113, 0.4597, 0.0871], ["H", "8f", 0.2209, 0.2195, 0.134], ["O", "8f", 0.2016, 0.3699, 0.6163], ["N", "8f", 0.1872, 0.3911, 0.9931], ["Cl", "8f", 0.0105, 0.1859, 0.9452], ["Cl", "8f", 0.1786, 0.0794, 0.5914]], "relaxed_in": "r²SCAN+rVV10", "starting_structure": "a measured one from the Crystallography Open Database"}, "ground_state": {"method": "r²SCAN+rVV10", "program": "our DFT code", "energy_above_hull_meV_per_atom": 300, "magnetic_order": "none"}, "notes_on_the_results": {"notes": ["The remaining notes are on the crystal's structure and ground state.", "Its volume ends 7% smaller than in the measured structure from which it began. The calculation leaves out thermal and zero-point expansion.", "In our tests on crystals of molecules, so narrow a gap in r²SCAN+rVV10 was typically 25 to 40% narrower than HSE06's, which may itself be too narrow."]}, "run_times": {"this_property": ["Our DFT code, r²SCAN+rVV10 single point with Bader charges (72 atoms, 60 k-points): 42 s on 16 vCPUs (Intel Xeon)."]}}